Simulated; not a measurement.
{"formula": "Zr4AuC2Bi", "space_group": "P-6m2", "property": "plasma frequency and Fermi velocity", "method": {"name": "r²SCAN", "program": "The DFT code and BoltzTraP2 26.3.1", "known_error": "In our tests on 28 metals, its plasma frequencies missed the measured ones by 13% in the median and were mostly too high, most of all in the magnets Fe and FeSn, at 1.7 and 2.6 times the measured."}, "notes": ["BoltzTraP2 interpolated the bands from 120 irreducible k-points. The sums over the Fermi surface are at 300 K, without spin–orbit coupling. The plasma frequency is Drude's, unscreened. All electrons are taken to have one mean free path λ, which isn't calculated. Correlations that make electrons heavier are left out."], "values": {"plasma_frequency_eV": 3.57, "rms_fermi_velocity_1e5_m_per_s": 3.71, "resistivity_times_mean_free_path_1e-16_ohm_m2": 15.7, "lowest_plasma_frequency_eV": 2.66, "highest_plasma_frequency_eV": 3.95, "resistivity_times_mean_free_path_along_best_axis_1e-16_ohm_m2": 13.3, "resistivity_times_mean_free_path_along_worst_axis_1e-16_ohm_m2": 24.2}, "structure": {"cell": {"a": 3.399, "c": 14.286}, "sites": [["Zr", "2g", 0, 0, 0.3294], ["Zr", "2h", "1/3", "2/3", 0.1544], ["Au", "1a", 0, 0, 0], ["C", "2i", "2/3", "1/3", 0.2432], ["Bi", "1d", "1/3", "2/3", 0.5]], "relaxed_in": "r²SCAN", "starting_structure": "a calculated one from the Open Quantum Materials Database"}, "ground_state": {"method": "r²SCAN", "program": "dft", "energy_above_hull_meV_per_atom": 50, "magnetic_order": "none"}, "notes_on_the_results": {"notes": ["The plasma frequency is 3.95 eV in the ab plane and 2.66 along c, with a root mean square of 3.57. On their own k-mesh, these sums have 0.64 states per eV and atom at the Fermi level.", "The resistivity times λ is 13.3 × 10⁻¹⁶ Ω m² in the ab plane and 24.2 along c, with a harmonic mean of 15.7."]}, "run_times": {"this_property": ["r²SCAN single point with band energies, 2 runs (8 atoms, 432 k-points): 21 s (bands at 72 k-points) and 42 s (bands at 120 k-points) on 4 vCPUs (Intel Xeon).", "r²SCAN single point with band energies (8 atoms, 432 k-points, bands at 320 k-points): 26 s on 16 vCPUs (Intel Xeon).", "BoltzTraP2, band interpolation and Boltzmann transport, 2 runs (8 atoms, 6 bands): 3 s (72 irreducible k-points) and 4 s (120 irreducible k-points) on 4 vCPUs (AMD EPYC).", "Together these used 12 vCPU-minutes."]}}